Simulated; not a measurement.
{"formula": "HfZr2Pt4Sb4", "space_group": "I-42m", "property": "effective masses", "method": {"name": "r²SCAN without spin–orbit coupling or phonons, as the bare bands' conductivity masses, averaged over each edge's carriers at 300 K", "program": "The DFT code and BoltzTraP2 26.3.1", "known_error": "In our tests against HSE06 with spin–orbit coupling, r²SCAN's mean masses were 8% off for the electrons of 12 semiconductors and 13% off for the holes of nine, which were mostly too light."}, "notes": ["A carrier's mass is the harmonic mean over directions.", "The distance to the next band is the least at one k-point, among the states within 0.1 eV of the edge.", "Spin–orbit coupling on its heavy atoms can change the masses markedly.", "Coordinates of k are in the reciprocal axes of the conventional cell.", "The remaining notes are on the crystal's structure and ground state.", "With spin–orbit coupling a gap in r²SCAN is usually too narrow, so it needn't be nearer the real one than the gap without."], "caution": "Some of these results are doubtful; see the notes after them.", "structure": {"cell": {"a": 6.37, "c": 12.532}, "sites": [["Hf", "2a", 0, 0, 0], ["Zr", "4d", 0, 0.5, 0.25], ["Pt", "8i", 0.2342, 0.2342, 0.1298], ["Sb", "4c", 0, 0.5, 0], ["Sb", "4e", 0, 0, 0.2661]], "relaxed_in": "r²SCAN", "starting_structure": "a calculated one from the Open Quantum Materials Database"}, "values": {"electron_mass_mₑ": 0.33, "electron_masses_by_direction_mₑ": {"in the ab plane": 0.24, "along c": 0.98}, "electron_density_of_states_mass_mₑ": 0.37, "effective_density_of_conduction_states_at_300_K_per_cm3": 5.6e+18, "conduction_bottom_at": "zone-boundary point k = (0, 0, 1)", "distance_to_the_next_conduction_band_eV": 0.16, "hole_mass_mₑ": 0.58, "hole_masses_by_direction_mₑ": {"in the ab plane": 0.41, "along c": 3.9}, "hole_density_of_states_mass_mₑ": 2.0, "effective_density_of_valence_states_at_300_K_per_cm3": 7e+19, "valence_top_at": "zone-boundary point k = (0.5, 0.5, 0.5)", "distance_to_the_next_valence_band_eV": 0.01}, "ground_state": {"method": "r²SCAN", "program": "dft", "energy_above_hull_meV_per_atom": 0, "magnetic_order": "none"}, "notes_on_the_results": {"notes": ["With spin–orbit coupling the valence top is at Γ, so the holes' masses may differ from these.", "The remaining notes are on the crystal's structure and ground state.", "Without spin–orbit coupling, a narrow gap in r²SCAN of a compound of Sb, Te, Hg or Tl can be too wide as well as too narrow."]}, "run_times": {"this_property": ["r²SCAN single point with band energies (11 atoms, 36 k-points, bands at 27 k-points): 25 s on 4 vCPUs (AMD EPYC).", "r²SCAN single point with band energies, 5 runs (11 atoms, 36 k-points): from 19 s (bands at 166 k-points) to 39 s (bands at 320 k-points) on 16 vCPUs (AMD EPYC), summing to 2.5 min.", "BoltzTraP2, band interpolation and Boltzmann transport (11 atoms, 7 bands, 646 irreducible k-points): 14 s on 4 vCPUs (AMD EPYC).", "Together these used 43 vCPU-minutes."]}}